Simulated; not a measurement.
{"formula": "K2CrF6", "space_group": "P6_3mc", "property": "refractive index and optical absorption", "method": {"name": "r²SCAN+U by independent particles, moved to HSE06's gap, without excitons, local fields, phonons or spin–orbit coupling", "program": "dft", "known_error": "We have no test on magnets, and in our tests on 54 other crystals with direct gaps over 1.2 eV, it missed the refractive index measured below the gap by 3% on average."}, "notes": ["The onsets share the error of HSE06's gap. In our tests on 44 magnetic insulators of 3d metals, HSE06 missed the measured gap, mostly an edge of absorption, by 0.7 eV on average, and was usually too wide.", "The remaining notes are on the crystal's structure and ground state.", "In our tests on five chlorides and bromides, the gap in r²SCAN with a U was up to 1.5 eV too narrow. We have tested no fluoride, whose gap may be several eV too narrow.", "r²SCAN+U can choose the wrong magnetic order, or give one to a crystal that really has none."], "caution": "Some of these results are doubtful; see the notes after them.", "values": {"refractive_index_at_long_wavelengths": 1.53, "electronic_permittivity": 2.34, "refractive_index_at_589_nm": 1.55, "refractive_index_at_589_nm_by_polarisation": {"across c": 1.55, "along c": 1.54}, "birefringence_at_long_wavelengths": 0.012, "birefringence_at_589_nm": 0.013, "abbe_number": 38, "onset_of_direct_absorption_at_1_per_μm_eV": 3.38, "onset_above_band_gap_eV": 0.1, "onset_of_direct_absorption_at_10_per_μm_eV": 5.36, "direct_absorption_at_589_nm_per_μm": 0, "efficiency_of_an_ideal_solar_cell_0.5_μm_thick_by_direct_absorption_percent": 0.8}, "structure": {"cell": {"a": 5.7, "c": 9.238}, "sites": [["K", "2a", 0, 0, 0], ["K", "2b", "1/3", "2/3", 0.2272], ["Cr", "2b", "1/3", "2/3", 0.8424], ["F", "6c", 0.1785, 0.8215, 0.7343], ["F", "6c", 0.4827, 0.5173, 0.9596]], "relaxed_in": "r²SCAN+U (U = 1 eV on Cr)", "starting_structure": "a calculated one from the Open Quantum Materials Database"}, "ground_state": {"method": "r²SCAN+U", "program": "dft", "energy_above_hull_meV_per_atom": 6, "magnetic_order": "ferromagnetic", "kind_of_order_is_decided_in_this_method": false}, "notes_on_the_results": {"notes": ["Every transition is moved up by 2.08 eV, which makes the least direct gap 3.36 eV, as in HSE06. The band gap in HSE06 is 3.28 eV, and without phonons nothing is absorbed between the two.", "The transition across r²SCAN+U's least direct gap, at M, is forbidden or nearly so: its Kane energy 2|p|²/m is under 0.01 eV. No transition at that point up to 3.0 eV higher has a mean Kane energy of 1 eV.", "The polarisations' onsets lie close together: their spread, from where one reaches 1 per μm to where all do, is 0.05 eV.", "Up to 10 eV, the mean ε₂, smoothed by 0.1 eV, has peaks of 1.5 at 5.6 eV, 1.2 at 7.0 eV, 4.1 at 8.5 eV and 3.9 at 9.8 eV.", "The shift exceeds the gap that it corrects, so the strength of the absorption near the edge is uncertain. Where that absorption is strong, the index is uncertain too, even at long wavelengths. In a magnet one shift for all transitions is crude, and those within an ion's own shell, which colour many such crystals, are missing.", "The remaining notes are on the crystal's structure and ground state.", "The crystal lies 6 meV per atom above another structure of this formula, one from OQMD in space group P-3m1.", "The magnetic order is undecided, since the lowest states are too close to rank with confidence."]}, "run_times": {"this_property": ["HSE06 single point with band energies (18 atoms, 48 k-points, bands at 4 k-points, spin-polarised): 1.7 min on 16 vCPUs (Intel Xeon).", "r²SCAN+U single point with independent-particle optics (18 atoms, 196 k-points, 142 bands, k·p interpolation between the k-points, spin-polarised): 66 s on 4 vCPUs (AMD EPYC).", "r²SCAN+U single point with independent-particle optics (18 atoms, 196 k-points, 1 k-point for the optics, 34 empty bands, spin-polarised): 22 s on 16 vCPUs (AMD EPYC).", "Together these used 38 vCPU-minutes."]}}